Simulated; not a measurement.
{"material": "amorphous Ge₄₆Se₅₄", "family": "infrared chalcogenide glasses", "design": {"base": "Se", "second": "Ge", "second_percent": 46, "third": null, "third_percent": 0, "fourth": null, "fourth_percent": 0}, "nominal_atomic_percent": {"Ge": 46.0, "Se": 54.0}, "method": "One cell of this glass, which learned potentials quenched from the melt and DFT then relaxed. One cell's values scatter about the glass's. The melts were cooled under a load, which was chosen to bring six trial glasses near their measured densities. So fast a quench leaves more disorder than a real glass has, and the composition may really crystallise or unmix. VASP then calculated the cells in r²SCAN+rVV10 at one k-point, without spin. A cell counts as relaxed if no force is over 0.15 eV/Å. A learned potential proposes how the ions follow a strain or a field, and directions in which it slides are pinned. That can leave one cell's modulus a fifth too high. The moduli are Voigt's averages, an upper bound. Neighbours are counted within 0.4 Å of the sum of their covalent radii but not across four-membered rings, and their means are over the atoms. The mean bond length averages each kind of bond's median. The formation energy is from the elements' crystals and molecules, whose runs had their own cutoff and k-meshes, with no correction. The electrons' responses are plain r²SCAN's. The spectrum is of independent electrons on a finer mesh, with the empty bands raised by HSE06's shift. Tauc's line is fitted where α is 100,000 to 400,000 per cm. The index is at 1550 nm, from that spectrum alone. The index leaves out the defects' absorption, below the Tauc gap or under 0.25 eV in r²SCAN. A nearly gapless cell's index can be a fifth from the others'.", "check_against_measurements": {"summary": "Against measurements on chalcogenide films and glasses, this method's mean error, and its root-mean-square error in a change, were: density 3% low and 4% (32 cases, and 1 with no value); Young's modulus 14% low and 20% (32 cases); index 7% high and 11% (18 cases); dielectric constant κ 4% high and 24% (8 cases, and 2 with no value); Tauc gap 22% low and 29% (27 cases). Over amorphous materials of all sorts, they were 1% high and 2% for 50 bond lengths, and 1% high and 13% for 53 coordination numbers. Between like materials the Tauc gap did no better than predicting no change. There were too few cases to judge dielectric constant κ. No formation energy or thermal conductivity was compared.", "properties": {"density": {"bar": "met", "least_change_taken_as_resolved": "10%"}, "Young's modulus": {"bar": "missed, with an error in a change of 20%, against a bar of 13% and 44% for predicting no change", "least_change_taken_as_resolved": "22%"}, "refractive index": {"bar": "missed, with an error in a change of 11%, against a bar of 3.5% and 22% for predicting no change", "least_change_taken_as_resolved": "13%"}, "mean bond length": {"bar": "missed, with an error in a change of 2.7% among films, against a bar of 2% and 22% for predicting no change", "least_change_taken_as_resolved": "4%"}, "mean coordination number": {"bar": "missed, with an error in a change of 13% (15% among films), against a bar of 10% and 69% for predicting no change", "least_change_taken_as_resolved": "17%"}}, "failed": {"Tauc gap, between like materials": "an error in a change of 29%, against a bar of 9% and 24% for predicting no change"}}, "atoms_in_the_cell": {"Ge": 46, "Se": 54}, "density_g_per_cm3": 4.68, "youngs_modulus_gpa": 26.881, "mean_coordination": 2.88, "mean_bond_length_angstrom": 2.479, "formation_energy_ev_per_atom": -0.144, "static_dielectric_constant": 16.865, "refractive_index": 3.243, "tauc_gap_ev": 1.047, "bulk_modulus_gpa": 18.783, "shear_modulus_gpa": 10.654, "electronic_dielectric_constant": 9.615, "hse06_gap_between_levels_at_gamma_ev": 0.985, "failures": [], "structure_from_the_learned_potential": {"cubic_cell_side_angstrom": 13.901, "positions_angstrom": {"Ge": [[4.587, 4.304, 11.794], [2.353, 7.192, 5.967], [9.201, 6.013, 6.527], [5.924, 7.674, 10.804], [1.246, 12.204, 8.981], [5.312, 10.895, 0.623], [7.826, 1.171, 12.596], [12.983, 1.449, 3.545], [6.152, 1.287, 2.083], [8.044, 0.857, 8.691], [2.407, 7.242, 2.257], [12.093, 10.235, 12.123], [0.668, 4.298, 4.77], [10.492, 8.388, 8.941], [5.951, 6.018, 7.635], [1.807, 5.883, 10.23], [3.215, 9.785, 3.106], [6.078, 11.255, 4.531], [2.158, 5.729, 13.821], [11.999, 0.026, 1.589], [4.78, 13.141, 1.627], [13.396, 9.353, 1.867], [11.491, 1.249, 12.182], [1.4, 2.858, 12.016], [6.965, 11.984, 6.744], [8.946, 7.921, 12.307], [9.322, 4.743, 3.233], [6.74, 9.316, 1.988], [8.662, 13.045, 13.871], [9.0, 4.594, 13.663], [8.141, 0.403, 3.456], [10.346, 8.121, 1.628], [1.738, 11.86, 0.229], [8.185, 3.755, 6.476], [4.394, 10.563, 11.252], [9.42, 11.807, 6.996], [12.045, 6.484, 0.542], [1.473, 13.803, 10.939], [4.672, 13.574, 8.941], [11.795, 0.581, 8.153], [0.239, 1.455, 6.742], [12.751, 11.714, 5.645], [8.488, 7.872, 3.287], [13.748, 9.041, 7.682], [2.781, 1.514, 3.903], [3.6, 10.38, 7.183]], "Se": [[6.872, 7.1, 13.017], [6.782, 0.468, 6.677], [0.177, 12.222, 12.412], [0.065, 7.3, 2.931], [12.859, 1.835, 0.077], [0.386, 6.601, 7.088], [4.81, 2.821, 3.281], [0.361, 13.695, 4.865], [12.724, 1.644, 10.22], [3.88, 7.164, 7.87], [10.591, 6.247, 4.611], [4.189, 12.596, 3.958], [9.318, 2.812, 8.325], [9.027, 2.712, 4.499], [13.542, 8.702, 13.47], [10.646, 12.946, 12.421], [7.808, 11.428, 2.935], [3.105, 3.518, 13.84], [0.292, 5.212, 12.283], [6.516, 11.068, 12.493], [3.812, 12.997, 11.266], [9.626, 0.932, 1.539], [10.834, 4.201, 1.526], [7.35, 5.772, 2.599], [2.714, 12.806, 7.18], [5.839, 3.95, 6.468], [6.535, 1.212, 10.478], [5.959, 11.368, 8.811], [12.614, 8.526, 10.013], [11.367, 9.981, 2.798], [0.744, 11.325, 2.323], [2.263, 2.813, 6.109], [9.597, 12.953, 9.155], [10.663, 6.094, 8.368], [3.561, 6.752, 11.973], [1.905, 9.475, 5.268], [3.198, 5.86, 4.178], [1.922, 9.817, 9.089], [3.195, 10.025, 13.584], [9.722, 9.634, 13.718], [2.702, 0.04, 0.738], [2.899, 3.586, 10.039], [0.908, 2.843, 2.661], [5.409, 8.966, 4.168], [6.617, 5.508, 9.84], [6.41, 2.559, 0.007], [12.425, 2.829, 5.478], [10.393, 9.588, 6.862], [8.601, 9.062, 10.218], [7.443, 7.568, 6.611], [12.843, 12.124, 8.198], [9.581, 2.754, 11.903], [10.618, 13.014, 5.38], [10.581, 6.181, 12.272]]}}, "structure_relaxed_by_dft": {"cubic_cell_side_angstrom": 13.922, "positions_angstrom": {"Ge": [[4.545, 4.451, 12.007], [2.382, 7.15, 6.018], [9.211, 6.062, 6.593], [5.677, 7.686, 10.816], [1.275, 12.173, 9.023], [5.35, 10.965, 0.6], [7.784, 1.235, 12.59], [12.91, 1.542, 3.678], [6.102, 1.342, 2.023], [8.1, 0.856, 8.703], [2.689, 7.228, 2.223], [12.104, 10.28, 12.04], [0.726, 4.317, 4.835], [10.537, 8.429, 8.988], [5.947, 5.996, 7.71], [1.813, 5.456, 10.03], [3.257, 9.67, 3.096], [6.126, 11.299, 4.515], [1.795, 5.949, 13.74], [11.877, 0.066, 1.751], [4.773, 13.196, 1.637], [13.477, 9.408, 1.799], [11.427, 1.166, 12.27], [1.537, 2.735, 12.161], [7.015, 11.958, 6.763], [8.888, 7.97, 12.299], [9.396, 4.741, 3.265], [6.855, 9.4, 1.951], [8.497, 13.144, 0.025], [9.041, 4.669, 13.747], [8.044, 0.439, 3.444], [10.46, 8.04, 1.562], [1.732, 11.944, 0.15], [8.26, 3.796, 6.526], [4.39, 10.638, 11.233], [9.456, 11.759, 7.007], [12.244, 6.512, 0.45], [1.38, 0.057, 10.836], [4.648, 13.613, 8.88], [11.822, 0.428, 8.168], [0.272, 1.437, 6.845], [12.793, 11.674, 5.656], [8.592, 7.865, 3.247], [13.803, 9.008, 7.735], [2.808, 1.542, 3.949], [3.601, 10.318, 7.194]], "Se": [[6.785, 7.209, 13.033], [6.895, 0.439, 6.676], [0.146, 12.336, 12.365], [0.233, 7.383, 2.811], [12.832, 1.746, 0.128], [0.332, 6.586, 7.055], [4.785, 2.884, 3.268], [0.292, 13.725, 4.918], [12.692, 1.455, 10.286], [3.895, 7.166, 7.964], [10.589, 6.334, 4.649], [4.342, 12.805, 4.034], [9.369, 2.828, 8.396], [9.104, 2.73, 4.554], [13.572, 8.775, 13.408], [10.502, 12.921, 12.537], [7.906, 11.515, 2.943], [2.99, 3.816, 0.079], [0.109, 4.744, 11.763], [6.517, 11.238, 12.466], [3.751, 13.084, 11.207], [9.545, 1.02, 1.564], [10.937, 4.263, 1.549], [7.394, 5.739, 2.615], [2.707, 12.764, 7.158], [5.904, 3.931, 6.515], [6.542, 1.157, 10.457], [6.001, 11.43, 8.839], [12.661, 8.493, 10.066], [11.424, 9.924, 2.769], [0.708, 11.44, 2.223], [2.31, 2.802, 6.174], [9.678, 12.978, 9.177], [10.691, 6.134, 8.426], [3.381, 6.818, 11.781], [1.981, 9.428, 5.289], [3.199, 5.818, 4.22], [1.967, 9.735, 9.125], [3.21, 10.086, 13.601], [9.702, 9.623, 13.772], [2.73, 0.086, 0.702], [3.169, 3.254, 10.214], [0.858, 2.822, 2.721], [5.476, 8.984, 4.113], [6.585, 5.535, 9.929], [6.31, 2.622, 13.875], [12.466, 2.897, 5.68], [10.485, 9.583, 6.879], [8.674, 9.182, 10.223], [7.417, 7.571, 6.645], [12.873, 11.997, 8.209], [9.611, 2.768, 11.952], [10.615, 12.92, 5.34], [10.564, 6.248, 12.291]]}}, "run_times": ["melt and quench on a learned NEP in LAMMPS, and an anneal on PET-MAD-S 1.6, 6 runs (100 atoms): 756 to 1,267 s each on 4 vCPUs (AMD EPYC, Intel Xeon).", "r²SCAN+rVV10 relaxation in VASP, 6 runs (100 atoms): 321 to 1,048 s each on 16 vCPUs (AMD EPYC, Intel Xeon).", "r²SCAN response to a field in VASP, 4 runs (100 atoms): 1,077 to 2,839 s each on 16 vCPUs (AMD EPYC, Intel Xeon).", "r²SCAN+rVV10 force constants in VASP, 4 runs (100 atoms): 495 to 800 s each on 16 vCPUs (AMD EPYC).", "r²SCAN+rVV10 elastic constants in VASP, 6 runs (100 atoms): 774 to 1,300 s each on 16 vCPUs (AMD EPYC, Intel Xeon).", "HSE06 levels in VASP, 4 runs (100 atoms): 120 to 231 s each on 16 vCPUs (AMD EPYC, Intel Xeon).", "r²SCAN optical spectrum in VASP, 4 runs (100 atoms): 420 to 1,286 s each on 16 vCPUs (AMD EPYC, Intel Xeon)."]}